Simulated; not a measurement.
{"formula": "MgHgSi2As4", "space_group": "I-4", "property": "Seebeck coefficient against doping and temperature", "of": {"carriers": "electrons"}, "method": {"name": "Boltzmann equation at a constant relaxation time, on r²SCAN's bands with spin–orbit coupling", "program": "The DFT code and BoltzTraP2 26.3.1"}, "notes": ["BoltzTraP2 interpolated the bands from 312 k-points that symmetry leaves distinct, and misses further points near the edges by about 1 meV.", "Each mass is that of one parabolic band with as many electrons and the same conductivity or Seebeck coefficient.", "The values without an axis are for grains of all orientations side by side.", "While one sign of carrier conducts, the coefficient depends on how the relaxation time changes with energy, and not on its length. The second set of values has scattering in proportion to the density of states, which in doped crystals missed measurements by more, nearly always falling short, and sometimes had the wrong sign.", "Doping only moves the Fermi level in the static crystal's bands, which is crude at 10²¹ per cm³. Phonon drag and polarons are left out, and whether the crystal can be so doped or so heated isn't calculated."], "caution": "Some of these results are doubtful; see the notes after them.", "structure": {"cell": {"a": 5.901, "c": 10.878}, "sites": [["Mg", "2a", 0, 0, 0], ["Hg", "2c", 0, 0.5, 0.25], ["Si", "2b", 0, 0, 0.5], ["Si", "2d", 0, 0.5, 0.75], ["As", "8g", 0.2115, 0.2543, 0.6225]], "relaxed_in": "r²SCAN", "starting_structure": "a calculated one from the Open Quantum Materials Database"}, "values": {"net_doping_per_cm3": [1e+18, 1e+19, 1e+20, 1e+21], "seebeck_coefficient_microvolt_per_K": {"300 K": [-227, -110, -54, null], "600 K": [-375, -213, -104, null], "900 K": [-475, -292, -150, null]}, "seebeck_coefficient_with_scattering_by_density_of_states_microvolt_per_K": {"300 K": [-159, -15, -17, null], "600 K": [-254, -83, -27, null], "900 K": [-332, -149, -42, null]}, "seebeck_coefficient_by_axis_microvolt_per_K": {"a": {"300 K": [-228, -110, -55, null], "600 K": [-376, -214, -105, null], "900 K": [-476, -293, -151, null]}, "c": {"300 K": [-221, -109, -53, null], "600 K": [-371, -212, -102, null], "900 K": [-472, -291, -149, null]}}, "conductivity_over_relaxation_time_1e18_per_ohm_m_s": {"300 K": [0.23, 1.9, 14, null], "600 K": [0.19, 1.7, 13, null], "900 K": [0.15, 1.5, 12, null]}, "conductivity_over_relaxation_time_by_axis_1e18_per_ohm_m_s": {"a": {"300 K": [0.28, 2.3, 16, null], "600 K": [0.23, 2.1, 16, null], "900 K": [0.19, 1.8, 15, null]}, "c": {"300 K": [0.14, 1.1, 8.1, null], "600 K": [0.11, 1.0, 7.6, null], "900 K": [0.092, 0.87, 7.0, null]}}, "undoped_seebeck_coefficient_microvolt_per_K": {"600 K": -624, "900 K": -447}, "undoped_seebeck_coefficient_with_scattering_by_density_of_states_microvolt_per_K": {"600 K": -890, "900 K": -585}, "undoped_seebeck_coefficient_by_axis_microvolt_per_K": {"a": {"600 K": -689, "900 K": -490}, "c": {"600 K": -401, "900 K": -294}}, "undoped_conductivity_over_relaxation_time_1e18_per_ohm_m_s": {"600 K": 9.8e-05, "900 K": 0.0081}, "undoped_conductivity_over_relaxation_time_by_axis_1e18_per_ohm_m_s": {"a": {"600 K": 0.00011, "900 K": 0.0094}, "c": {"600 K": 6.7e-05, "900 K": 0.0054}}, "undoped_carriers_of_each_sign_per_cm3": {"600 K": 420000000000000.0, "900 K": 4.3e+16}, "fermi_level_above_the_conduction_band_bottom_eV": {"300 K": [0.01, 0.12, 0.29, null], "600 K": [-0.07, 0.07, 0.28, null], "900 K": [-0.18, 0.01, 0.24, null]}, "conductivity_mass_in_electron_masses": {"300 K": [0.12, 0.15, 0.21, null], "600 K": [0.15, 0.17, 0.22, null], "900 K": [0.18, 0.19, 0.23, null]}, "seebeck_mass_in_electron_masses": {"300 K": [0.12, 0.19, 0.39, null], "600 K": [0.2, 0.25, 0.41, null], "900 K": [0.29, 0.32, 0.44, null]}, "highest_power_factor_over_relaxation_time_1e10_W_per_m_K2_s": {"300 K": 4.2, "600 K": 15, "900 K": 34}, "doping_at_that_power_factor_per_cm3": {"300 K": 5e+19, "600 K": 4e+20, "900 K": 5e+20}, "seebeck_coefficient_at_that_power_factor_microvolt_per_K": {"300 K": -72, "600 K": -60, "900 K": -89}, "with_a_coefficient_of_at_least_100_microvolt_per_K": {"highest_power_factor_over_relaxation_time_1e10_W_per_m_K2_s": {"300 K": 3.2, "600 K": 14, "900 K": 32}, "doping_at_that_power_factor_per_cm3": {"300 K": 2e+19, "600 K": 1e+20, "900 K": 3e+20}, "seebeck_coefficient_at_that_power_factor_microvolt_per_K": {"300 K": -100, "600 K": -101, "900 K": -100}}, "gap_of_these_bands_eV": 1.08}, "ground_state": {"method": "r²SCAN", "program": "dft", "energy_above_hull_meV_per_atom": 17, "magnetic_order": "none"}, "notes_on_the_results": {"notes": ["The bands have a gap of 1.08 eV, against a gap of 1.14 eV without spin–orbit coupling.", "Within 0.3 eV of their bottom, the conduction bands have minima at Γ (one valley) and at the zone-boundary point k = (0.5, 0.5, 0) (2 valleys, 0.14 eV higher). Here k is in the reciprocal axes of the conventional cell. Valleys with a barrier of under 15 meV between them count as one.", "The undoped values hang on the gap, and the coefficient above all on the assumption that electrons and holes have the same relaxation time. At 600 and 900 K they hold only for a perfect crystal, since a real one's defects can outnumber so few carriers. At 600 K the coefficient can be tens of μV/K off, since the sums count no state over 18 kT from the Fermi level. At 300 K the gap is too wide for the sums to give them.", "A null Seebeck coefficient at one doping is where the Fermi level would lie over 0.5 eV beyond the gap, which wasn't calculated.", "The highest power factor is sought among the dopings of 10¹⁷ to 10²¹ per cm³ that give the coefficient the carriers' own sign, and leave the Fermi level within 0.5 eV of the gap. At 600 and 900 K it is still rising at one of those limits. At 300, 600 and 900 K its coefficient is under 100 μV/K in size, so the carriers' own conduction of heat would leave a poor thermoelectric.", "The remaining notes are on the crystal's structure and ground state.", "Without spin–orbit coupling, a narrow gap in r²SCAN of a compound of Sb, Te, Hg or Tl can be too wide as well as too narrow."], "on_the_method": {"known_error": "In our only tests with gaps over 1 eV in r²SCAN, on three oxides and TiCoSb, whose gaps reach 2.2 eV, it fell short of all 14 measured coefficients, typically by a third."}}, "run_times": {"this_property": ["r²SCAN+SOC single point with band energies, 4 runs (8 atoms, 4×4×4 k-mesh): from 17 s (bands at 24 k-points) to 51 s (bands at 131 k-points) on 16 vCPUs (AMD EPYC), summing to 2.2 min.", "BoltzTraP2, band interpolation and Boltzmann transport (8 atoms, 16 bands, 312 irreducible k-points): 14 s on 4 vCPUs (Intel Xeon).", "BoltzTraP2, band interpolation and search for valleys (8 atoms, 16 bands, 312 irreducible k-points): 13 s on 4 vCPUs (Intel Xeon).", "Together these used 36 vCPU-minutes."]}}